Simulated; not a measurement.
{"formula": "SrAg2O4", "space_group": "I4_1/a", "property": "phonon spectrum", "method": {"name": "harmonic phonons by finite displacements in r²SCAN", "program": "The DFT code for the forces and phonopy 4.13 for the interpolation, with our own scripts for the force constants and sums", "known_error": "In our tests of r²SCAN on insulators without moments, the highest optical frequency at Γ, without any longitudinal shift, was typically 1.3% from the measured one (91 crystals) and the entropy at 298 K 1.2% (62), with nine in ten within about 6 and 4%, but one soft polar mode was 30% too low."}, "notes": ["The force constants are from frozen waves at 4 distinct wavevectors, on a superlattice that is at least 12 Å across.", "The LO–TO splitting is from Born charges and ε∞ found by perturbation theory with r²SCAN.", "The optical frequencies at Γ are without the shift of the longitudinal modes.", "The sums over the modes are given whether or not the crystal survives to each temperature, and leave out anharmonicity and thermal expansion.", "An instability between the calculated wavevectors could be missed, as could a weak one to a uniform strain.", "The Debye temperature is that of a Debye spectrum with the same mean frequency, and can lie far from the usual one, which rests on the sound waves.", "The dispersion's lines are in the reciprocal axes of the conventional cell, and run from Γ up to the wave that doubles the primitive cell. A point with * is interpolated, which is least sure for the lowest branches, and can make a real mode imaginary. At ζ = 0 the longitudinal modes have their shift for that direction.", "Wavevectors q are in the reciprocal axes of the conventional cell.", "The remaining notes are on the crystal's structure and ground state.", "In our tests on oxides and fluorides of Cu or Ag that is beyond divalent, the gap in r²SCAN was typically 45 to 65% narrower than HSE06's, which may itself be too wide."], "values": {"has_imaginary_modes": false, "highest_frequency_cm-1": 646, "optical_frequencies_at_gamma_cm-1": [124, 128, 134, 134, 142, 142, 144, 144, 151, 153, 154, 158, 213, 220, 220, 254, 254, 272, 285, 312, 312, 339, 347, 429, 429, 430, 467, 509, 520, 520, 534, 548, 548, 548, 575, 591, 593, 593, 602], "highest_longitudinal_frequency_at_gamma_cm-1": 646, "frequencies_at_zone_boundary_cm-1": {"q = (1/2, 0, 1/2)": [69, 82, 86, 93, 95, 121, 125, 134, 139, 139, 147, 157, 160, 162, 164, 180, 205, 233, 258, 266, 284, 291, 307, 316, 325, 329, 432, 440, 464, 476, 482, 488, 524, 538, 545, 561, 568, 588, 592, 596, 600, 612], "q = (0, 0, 1)": [73, 73, 95, 95, 117, 117, 123, 123, 130, 130, 150, 150, 167, 167, 177, 177, 195, 195, 277, 277, 289, 289, 308, 308, 314, 314, 459, 459, 470, 470, 481, 481, 504, 504, 562, 562, 576, 576, 602, 602, 614, 614], "q = (1/2, 1/2, 0)": [82, 82, 96, 96, 109, 109, 121, 121, 145, 145, 147, 147, 150, 150, 173, 173, 232, 232, 258, 258, 285, 285, 316, 316, 324, 324, 425, 425, 468, 468, 490, 490, 542, 542, 544, 544, 583, 583, 597, 597, 600, 600]}, "dispersion_cm-1": {"(ζ, 0, 0)": {"ζ = 0": [0, 0, 0, 124, 128, 134, 140, 142, 142, 144, 151, 151, 153, 154, 158, 213, 220, 224, 254, 254, 272, 285, 312, 324, 339, 347, 429, 429, 430, 467, 509, 520, 534, 536, 548, 549, 549, 575, 591, 593, 602, 631], "ζ = 1/2*": [61, 70, 94, 102, 105, 114, 120, 124, 134, 144, 145, 146, 162, 164, 175, 194, 206, 242, 244, 269, 279, 285, 311, 319, 325, 332, 436, 441, 451, 453, 499, 507, 524, 538, 546, 559, 565, 585, 593, 593, 600, 615], "ζ = 1": [73, 73, 95, 95, 117, 117, 123, 123, 130, 130, 150, 150, 167, 167, 177, 177, 195, 195, 277, 277, 289, 289, 308, 308, 314, 314, 459, 459, 470, 470, 481, 481, 504, 504, 562, 562, 576, 576, 602, 602, 614, 614]}, "(ζ, ζ, 0)": {"ζ = 0": [0, 0, 0, 124, 128, 134, 140, 142, 142, 144, 151, 151, 153, 154, 158, 213, 220, 224, 254, 254, 272, 285, 312, 324, 339, 347, 429, 429, 430, 467, 509, 520, 534, 536, 548, 549, 549, 575, 591, 593, 602, 631], "ζ = 1/4*": [46, 51, 84, 103, 118, 123, 126, 134, 136, 138, 147, 150, 152, 163, 168, 199, 217, 235, 252, 264, 278, 281, 310, 326, 328, 338, 427, 430, 452, 458, 500, 516, 538, 538, 541, 547, 565, 579, 590, 594, 600, 621], "ζ = 1/2": [82, 82, 96, 96, 109, 109, 121, 121, 145, 145, 147, 147, 150, 150, 173, 173, 232, 232, 258, 258, 285, 285, 316, 316, 324, 324, 425, 425, 468, 468, 490, 490, 542, 542, 544, 544, 583, 583, 597, 597, 600, 600]}, "(0, 0, ζ)": {"ζ = 0": [0, 0, 0, 128, 129, 134, 134, 142, 142, 144, 144, 151, 153, 157, 159, 213, 220, 220, 254, 254, 272, 285, 312, 312, 344, 347, 429, 429, 430, 467, 509, 520, 520, 534, 548, 549, 549, 575, 593, 593, 602, 646], "ζ = 1/2*": [42, 42, 99, 121, 122, 122, 126, 130, 130, 141, 141, 151, 151, 153, 154, 204, 204, 242, 255, 267, 267, 289, 312, 312, 327, 331, 440, 440, 456, 468, 495, 504, 504, 527, 556, 556, 558, 588, 596, 597, 597, 635], "ζ = 1": [73, 73, 95, 95, 117, 117, 123, 123, 130, 130, 150, 150, 167, 167, 177, 177, 195, 195, 277, 277, 289, 289, 308, 308, 314, 314, 459, 459, 470, 470, 481, 481, 504, 504, 562, 562, 576, 576, 602, 602, 614, 614]}}, "density_of_states": {"bin_width_cm-1": 40, "percent_of_modes": [0, 3, 10, 17, 7, 4, 7, 8, 5, 0, 4, 6, 5, 8, 11, 4, 0]}, "mean_frequency_cm-1": 318, "mean_frequency_by_element_cm-1": {"Ag": 202, "Sr": 136, "O": 422}, "debye_temperature_of_the_mean_frequency_K": 611, "widest_gap_cm-1": 77, "branch_groups": [{"branches": 26, "range_cm-1": [0, 347], "kinetic_energy_percent": {"Ag": 40, "O": 36, "Sr": 23}}, {"branches": 16, "range_cm-1": [424, 646], "kinetic_energy_percent": {"O": 91}}], "zero_point_energy_meV_per_atom": 59.2, "vibrational_free_energy_meV_per_atom": {"50 K": 59, "100 K": 57, "200 K": 46, "298 K": 27, "600 K": -69, "1000 K": -252}, "vibrational_entropy_J_per_K_mol_atoms": {"50 K": 1.7, "100 K": 6.1, "200 K": 14.9, "298 K": 22.2, "600 K": 37.6, "1000 K": 49.8}, "isochoric_heat_capacity_J_per_K_mol_atoms": {"50 K": 3.8, "100 K": 9.3, "200 K": 16.3, "298 K": 19.9, "600 K": 23.4, "1000 K": 24.4}, "isochoric_specific_heat_at_298_K_J_per_g_K": 0.38, "mean_on_site_force_constant_N_per_m": {"Ag": 389, "Sr": 106, "O": 189}, "rms_displacement_along_one_axis_at_298_K_Å": {"Ag": 0.071, "Sr": 0.083, "O": 0.088}, "rms_displacement_along_one_axis_at_0_K_Å": {"Ag": 0.033, "Sr": 0.04, "O": 0.056}, "rms_displacement_by_axis_at_298_K_Å": {"Ag": {"c": 0.061, "perpendicular to c": 0.075}, "Sr": {"c": 0.079, "perpendicular to c": 0.085}, "O": {"c": 0.076, "perpendicular to c": 0.094}}}, "structure": {"origin_choice": 2, "cell": {"a": 6.143, "c": 10.2}, "sites": [["Ag", "8c", 0, 0, 0], ["Sr", "4b", 0, 0.25, 0.625], ["O", "16f", 0.1436, 0.0315, 0.8248]], "relaxed_in": "r²SCAN", "starting_structure": "a calculated one from the Open Quantum Materials Database"}, "ground_state": {"method": "r²SCAN", "program": "dft", "energy_above_hull_meV_per_atom": 0, "magnetic_order": "none"}, "notes_on_the_results": {"notes": ["The zone's boundary is listed only where a wave doubles the cell. The softest mode there has 44% of its kinetic energy on Sr, 35% on Ag and 21% on O, and moves the atoms mostly perpendicular to c."]}, "run_times": {"this_property": ["r²SCAN single point (14 atoms, 128 k-points): 12 s on 4 vCPUs (AMD EPYC).", "r²SCAN single point, 55 runs: from 10 s (14 atoms, 128 k-points) to 38 s (28 atoms, 64 k-points) on 16 vCPUs (AMD EPYC), summing to 18 min.", "r²SCAN DFPT permittivity and Born charges with their ground state (14 atoms, 5×5×5 k-mesh, further k-points of its own for the field's response): 15 s on 16 vCPUs (AMD EPYC).", "phonopy, phonon spectrum and thermal properties from given force constants (14 atoms): 6 s on 4 vCPUs (AMD EPYC).", "phonopy, phonon density of states from given force constants (14 atoms): 4 s on 4 vCPUs (AMD EPYC).", "phonopy, phonon dispersion from given force constants (14 atoms): 2 s on 4 vCPUs (AMD EPYC).", "Together these used 5.0 vCPU-hours."]}}